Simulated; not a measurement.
{"formula": "FeCo3P4", "space_group": "Pm", "property": "electric field gradients and quadrupole couplings", "method": {"name": "r²SCAN", "program": "dft", "known_error": "In our tests on 74 crystals, none a known magnet or with a U, 83 quadrupole couplings lay typically 10% from the measured ones, but small ones can be far off, and in four salts with nearly degenerate d orbitals Fe's Mössbauer splittings were mostly 1.6 to 3 times too large."}, "notes": ["The gradients are for atoms at rest. Vzz is the tensor's principal value of largest size. A coupling is the size of eQVzz/h, for the isotope's tabulated quadrupole moment Q (Stone, IAEA, INDC(NDS)-0833, 2021). A site's number counts its element's sites in the structure's order.", "At Fe, P1, P2, P3 and P4, a coarser mesh of k-points may change the gradient by up to a quarter, or by 0.04 × 10²¹ V/m² where it is small.", "The gradients are those of the magnetic state, whose order, uneven filling of the orbitals or slight distortion can give a site a gradient or an asymmetry that the structure's symmetry forbids. Where it makes a site's atoms differ, the largest is given. An NQR line leaves out the hyperfine field of that order, which would split it."], "caution": "Some of these results are doubtful; see the notes after them.", "values": {"sites": {"Fe": {"Vzz_1e21_V_per_m2": 2.19, "asymmetry": 0.48}, "Co1": {"Vzz_1e21_V_per_m2": -1.14, "asymmetry": 0.69, "Vzz_axis": "at 29° to its shortest bond (to P)", "isotope": "59Co", "quadrupole_coupling_size_MHz": 11.6, "highest_NQR_line_MHz": 2.36}, "Co2": {"Vzz_1e21_V_per_m2": -0.71, "asymmetry": 0.76, "Vzz_axis": "along b", "isotope": "59Co", "quadrupole_coupling_size_MHz": 7.21, "highest_NQR_line_MHz": 1.45}, "Co3": {"Vzz_1e21_V_per_m2": 0.98, "asymmetry": 0.19, "Vzz_axis": "at 80° to its shortest bond (to P)", "isotope": "59Co", "quadrupole_coupling_size_MHz": 9.92, "highest_NQR_line_MHz": 2.12}, "P1": {"Vzz_1e21_V_per_m2": 5.22, "asymmetry": 1.0}, "P2": {"Vzz_1e21_V_per_m2": -4.4, "asymmetry": 0.81}, "P3": {"Vzz_1e21_V_per_m2": 6.0, "asymmetry": 0.62}, "P4": {"Vzz_1e21_V_per_m2": 4.54, "asymmetry": 0.61}}}, "structure": {"cell": {"a": 4.978, "b": 3.257, "c": 5.528, "beta": 90.14}, "sites": [["Fe", "1a", 0, 0, 0], ["Co", "1a", 0.4999, 0, 0.1004], ["Co", "1b", -0.0024, 0.5, 0.6011], ["Co", "1b", 0.497, 0.5, 0.5013], ["P", "1a", 0.3051, 0, 0.72], ["P", "1a", 0.8116, 0, 0.3794], ["P", "1b", 0.1853, 0.5, 0.2184], ["P", "1b", 0.6946, 0.5, 0.8841]], "relaxed_in": "r²SCAN", "starting_structure": "a calculated one from the Open Quantum Materials Database"}, "ground_state": {"method": "r²SCAN", "program": "dft", "energy_above_hull_meV_per_atom": 0, "magnetic_order": "ferromagnetic", "kind_of_order_is_decided_in_this_method": false}, "notes_on_the_results": {"notes": ["By Löwdin's projections, Co1's d orbitals hold 8.00 electrons, and dxy + dx²−y² − (dxz + dyz)/2 − dz² is +0.05, with z along the axis of Vzz; Co2's d orbitals hold 8.01 electrons, and dxy + dx²−y² − (dxz + dyz)/2 − dz² is −0.08, with z along the axis of Vzz; Co3's d orbitals hold 8.00 electrons, and dxy + dx²−y² − (dxz + dyz)/2 − dz² is +0.05, with z along the axis of Vzz. These counts move charge from anions to cations, so they compare only between sites with like neighbours, and to about 0.03 electron. A positive imbalance makes Vzz more positive, but uneven p orbitals, which aren't counted, often outweigh it.", "Where the asymmetry is near 1, Vzz's sign and axis say little.", "The remaining notes are on the crystal's structure and ground state.", "The magnetic order is undecided, since the lowest states are too close to rank with confidence. DFT often gives a metal weak moments that the real one lacks, so this one's may not be real."]}, "run_times": {"this_property": ["r²SCAN single point with electric field gradients, 2 runs (8 atoms, spin-polarised): 3.3 min (2,016 k-points) and 6.5 min (4,356 k-points) on 16 vCPUs (AMD EPYC).", "r²SCAN single point (8 atoms, 924 k-points, spin-polarised): 2.0 min on 16 vCPUs (AMD EPYC).", "Together these used 3.1 vCPU-hours."]}}